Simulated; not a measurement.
{"what": "Modifying a surface, as before an etch: added HCl, on bare AlN(10-10)", "coverage": "2 HCl molecules in the cell, which is 2.2 per nm², or 1/3 for each (1×1) cell of the unreconstructed face", "series": "The coverage changes, through 1, 2, 3, 4, 6 and 9 in the cell.", "method": "Plane-wave PAW DFT in our DFT code, with a smooth cutoff centred on 570 eV, a Γ-centred 2×2 mesh, a dipole correction, and Gaussian smearing of 0.02 eV, extrapolated to zero. Slabs and gases were relaxed in r²SCAN+rVV10. RPBE, rev-vdW-DF2 and HSE06 are single points on the r²SCAN+rVV10 structures and lattice, and of those only rev-vdW-DF2 has dispersion. The cell keeps the untreated lattice, so a modified layer can be strained. Energies have no zero-point, thermal or spin–orbit terms, and none is a barrier. Each slab's energy had a search for lower electronic states, spin-polarised ones included (a lighter one in HSE06). Each gas is the lowest of a few shapes, in each functional's own lowest spin, which needn't be the measured ground state.", "starting_surface": "Al₄₈N₄₈, over 92.6 Å². The slab was cut from the bulk crystal, with 4 bilayers and a bare, relaxed back. The lowest 2 are held.", "search": "Basin hopping with short anneals, on the learned potentials PET-MAD-XS and PET-MAD-S (1.6), which have no spin, tried 6,104 structures, with the added atoms on the surface, in its bonds and beneath it. The lowest structures on like materials and with other added elements were also tried here, first on a learned potential. The surface's own atoms could move, but none was added or lost. A structure didn't count if a molecule had come off (but for a hydride that hydrogen bonds hold), if two like added atoms had bonded, if one lay among the held atoms, or if it stood over 6 Å above the starting top. DFT calculated 16 of them and relaxed 3, with PET-MAD-S choosing the optimiser's steps. The lowest in this cell needn't be the real surface's form, nor one that it can reach.", "known_errors": "This surface's values haven't been checked against measurements. On elemental metals, r²SCAN+rVV10 overbound 14 measured adatoms by a mean 12% of their bonds (0.41 eV), and RPBE erred by 5%. Against nine measured enthalpies of reactions among main-group gases, the bare electronic energies were off by a mean 2% (0.16 eV) in r²SCAN+rVV10, 8% in RPBE, 5% in rev-vdW-DF2 and 2% in HSE06. Against four of tungsten's fluorides, which also lack spin–orbit coupling, r²SCAN+rVV10 overbound by a mean 7% (0.9 eV). Removal energies haven't been checked against measurements, and aren't etch rates. They can jump by several eV between coverages, with how well the hole heals. Of about 1,600 whose remaining atoms another calculation also reached, a fifth were over 10% lower with the rest in its lowest known form. RPBE's removal energies can be far below the others'. In one test each on Si, TiN and HfO₂, relaxing the slabs in RPBE at its own volume raised them by 1, 5 and 19% (up to 0.65 eV), which closed under a fifth of that difference. A second search, twice as hard and from another seed, ended over 0.05 eV a cell above or below the first in 3 of 78 plain overlayers, and in 33 of 76 rebuilt layers. Those 33 differed by a median 3% of the mean reaction energy (0.04 eV), and four by over 10%. On the same structures and one k-point, VASP differed from our DFT code by a mean 0.7% in both 173 reaction energies (0.01 eV) and 100 removal energies (0.03 eV).", "lowest_structure_in_r²SCAN+rVV10": "The added atoms lie on the surface, and break none of its back bonds. Still whole: 0 of the 2 HCl.", "reaction_energies_eV (negative is downhill)": [{"reaction": "HCl(g) → HCl(surface, split or whole)", "mean_from_the_starting_surface": {"r²SCAN+rVV10": -3.71, "RPBE": -3.05, "rev-vdW-DF2": -3.44, "HSE06": -3.47}, "methods_on_its_sign": "they agree", "mean_from_1_to_2_in_the_cell": {"r²SCAN+rVV10": -3.93, "RPBE": -3.23, "rev-vdW-DF2": -3.66, "HSE06": -3.67}}], "the_modified_layer": {"about": "All in r²SCAN+rVV10, as means over each group. For the surface's own atoms, two numbers are the values before and after the modification. Bonds are judged by distance. A back bond joins two of the starting surface's atoms, other than H and terminal groups, and counts as broken once it's 25% longer or another atom has gone into it. ICOHP (more negative for a stronger covalent bond, and not a bond energy) and the bond order ICOBI come from our DFT code's own, still provisional projection, and compare only between bonds of the same elements. Bader's charges are left out where their basins are in doubt. Löwdin's depend on the projection, and show only trends.", "added_atoms": [{"atoms": "2 Cl, bonded to 1 Al", "height_over_those_Å": 2.08, "Bader_charge_e": -0.84, "Löwdin_charge_e": -0.33, "Cl–Al": {"length_Å": 2.149, "ICOHP_eV": -7.1, "ICOBI": 0.81}}, {"atoms": "2 H, bonded to 1 N", "height_over_those_Å": 0.97, "Bader_charge_e": 0.4, "Löwdin_charge_e": 0.33, "H–N": {"length_Å": 1.025, "ICOHP_eV": -8.53, "ICOBI": 0.83}}], "lowest_and_highest_added_atom_over_the_starting_top_Å": [0.95, 2.12], "mean_distance_to_the_nearest_like_added_atom_Å": {"Cl": 4.97, "H": 4.97}, "the_surface's_atoms": [{"atoms": "2 Al, bonded to 1 Cl of the added atoms", "rise_Å": 0.25, "Bader_charge_e": [2.43, 2.5], "change_of_Löwdin_charge_e": -0.11, "back_bonds_an_atom": {"before": 3.0, "kept": 3.0}, "kept_back_bonds": {"to": "N", "length_Å": [1.81, 1.876], "ICOHP_eV": [-6.41, -5.43], "ICOBI": [0.776, 0.589]}}, {"atoms": "2 N, bonded to 1 H of the added atoms", "rise_Å": -0.03, "Bader_charge_e": [-2.42, -2.09], "change_of_Löwdin_charge_e": 0.08, "back_bonds_an_atom": {"before": 3.0, "kept": 3.0}, "kept_back_bonds": {"to": "Al", "length_Å": [1.804, 1.88], "ICOHP_eV": [-6.81, -5.52], "ICOBI": [0.797, 0.578]}}], "broken_back_bonds_in_the_cell": 0}, "levels_eV": {"about": "The edges are the highest filled and lowest empty levels on the mesh, from the vacuum over the top face. The whole slab's are often states of its untreated back, so the upper half's take only levels with a third or more of their weight above about the starting slab's middle, and can jump by 1 eV or more as a level crosses that share. They are a thin slab's, which may be surface states, and aren't the bulk's ionisation energy or electron affinity.", "edges": {"r²SCAN+rVV10": {"before": {"whole_slab": [-5.83, -2.68], "upper_half": [-5.83, -2.68]}, "after": {"whole_slab": [-6.8, -3.56], "upper_half": [-6.8, -3.07]}}, "HSE06": {"before": {"whole_slab": [-6.3, -2.43], "upper_half": [-6.3, -2.43]}, "after": {"whole_slab": [-7.33, -3.37], "upper_half": [-7.33, -2.85]}}}, "rise_of_the_vacuum_level_over_the_held_atoms'_potential": {"r²SCAN+rVV10": 0.98, "RPBE": 0.98, "rev-vdW-DF2": 0.92, "HSE06": 1.05}}, "other_structures": {"others_that_r²SCAN+rVV10_relaxed_to_within_0.01_to_0.2_eV_a_cell": 0, "some_with_other_sites_or_bonds (which needn't be the next lowest)": [{"r²SCAN+rVV10_energy_above_this_one_eV_a_cell": 1.45, "added_atoms": "2 Cl bonded to 1 Al; 2 H bonded to 1 N. Broken bonds of the surface's own: 2. New ones: 2."}]}, "structure": {"about": "Relaxed in r²SCAN+rVV10, in Cartesian Å, and without its 48 deepest atoms.", "cell": [[10.556, 0.0, 0.0], [-4.685, 8.773, 0.0], [0.0, 0.0, 28.0]], "added": ["Cl 0.85 8.29 12.98", "Cl 3.19 3.91 12.98", "H 4.24 1.94 11.80", "H 1.90 6.33 11.80"], "others": ["Al 5.27 0.01 10.90", "Al 2.93 4.40 10.90", "N -0.68 4.59 10.85", "N 1.66 0.20 10.85", "N 7.12 3.12 10.85", "N 4.78 7.50 10.85", "N 4.39 1.66 10.83", "N 2.05 6.05 10.83", "Al -2.19 7.43 10.68", "Al 7.95 1.56 10.68", "Al 0.15 3.04 10.68", "Al 5.60 5.95 10.68", "Al -2.33 4.37 10.11", "Al -4.68 8.76 10.11", "N -3.23 6.05 10.04", "N -0.89 1.66 10.04", "Al 5.51 2.95 10.04", "Al 0.36 5.83 10.04", "Al 2.70 1.45 10.04", "Al 3.17 7.34 10.04", "N 4.57 4.59 10.01", "N -0.48 7.53 10.01", "N 6.91 0.20 10.01", "N 1.86 3.14 10.01", "N -2.07 3.88 8.22", "N -4.41 8.26 8.22", "N 5.74 2.41 8.21", "N 3.02 0.96 8.21", "N 0.68 5.34 8.21", "N 3.40 6.80 8.21", "Al 4.28 5.13 8.19", "Al -0.77 8.06 8.19", "Al 6.63 0.74 8.19", "Al 1.57 3.68 8.19", "Al -3.52 6.60 8.19", "Al -1.18 2.21 8.19", "Al 6.84 3.66 7.34", "Al -0.98 5.12 7.34", "Al 4.50 8.05 7.34", "Al 1.37 0.74 7.34", "Al 4.10 2.20 7.33", "Al 1.76 6.59 7.33", "N 5.94 5.34 7.33", "N -1.87 6.80 7.33", "N 8.29 0.95 7.33", "N 0.47 2.42 7.33", "N 0.87 8.26 7.31", "N 3.21 3.87 7.31"]}, "beyond_DFT": {"method": "The RPA is exact exchange and the random-phase approximation's correlation on PBEsol's orbitals, in our DFT code, as single points without spin on the r²SCAN+rVV10 structures, and rSE adds renormalised single excitations. The slabs have one shifted k-point, or 2×2 where that needed a large correction, and 10 Å or more of vacuum, and the response a cutoff of 200 eV, with our DFT code's own corrections for the mesh and that cutoff. A 2×2 mesh moved three such energies by at most 2%, and six with large corrections by 1 to 22% (about 0.02 eV at most). 400 eV moved three on Si(100) by about 1%. These values haven't been checked against measurements.", "k_mesh": "1×1", "reaction": "HCl(g) → HCl(surface, split or whole)", "mean_from_the_starting_surface_eV": {"RPA": -3.51, "RPA+rSE": -3.5}}, "run_times": ["r²SCAN+rVV10 relaxation of the starting surface in our DFT code, with other functionals' single points (96 atoms): 544 s on 16 vCPUs (Intel Xeon).", "r²SCAN+rVV10 relaxations of a gas in our DFT code, with other functionals' single points (2 atoms): 291 s on 8 vCPUs (AMD EPYC).", "relaxations with the treatment undone, on the learned potential PET-MAD-S (1.6): 38 s on 16 vCPUs (Intel Xeon 6975P-C).", "HSE06 single points in our DFT code, from r²SCAN+rVV10's states, 2 runs (96 to 100 atoms): 415 to 525 s each on 32 vCPUs (AMD EPYC 9755).", "basin hopping on the learned potentials PET-MAD-XS and PET-MAD-S (1.6), 2 runs (100 atoms): 867 to 910 s each on 16 vCPUs (AMD EPYC).", "r²SCAN+rVV10 relaxations of a coverage's candidates in our DFT code, with other functionals' single points (100 atoms): 1,159 s on 16 vCPUs (Intel Xeon).", "relaxations with a learned potential, and not DFT, 2 runs (100 atoms): 1 s each on one shared H100.", "a look for atoms to remove, on the learned potential PET-MAD-S (1.6): 1 s on 16 vCPUs (AMD EPYC).", "the RPA on PBEsol's orbitals, in our DFT code, 3 runs (2 to 100 atoms): 12 to 28 s each on one H100."]}